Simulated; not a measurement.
{"formula": "Ca2Fe2CP2", "space_group": "C2/m", "property": "band gap", "method": {"name": "HSE06, without phonons or spin–orbit coupling", "program": "dft", "known_error": "In our tests HSE06 closed several narrow gaps, of up to 0.3 eV, and an optical one of 0.75 eV. A zero can also be false where the real crystal has a lower symmetry."}, "notes": ["The run keeps the crystal's symmetry, so it could miss a gap that needs orbitals or charges to order.", "The remaining notes are on the crystal's structure and ground state.", "r²SCAN puts the magnetic metals Cr, Fe and Co too low in energy beside many of their compounds, so one that has been made can seem unstable, most of all where that element is among its competing phases.", "r²SCAN can give a metal moments that are too large, or that the real one lacks, and can choose the wrong order."], "caution": "The crystal's structure or ground state is in some doubt; see the notes after the results.", "values": {"band_gap_eV": 0.0}, "structure": {"cell": {"a": 10.726, "b": 3.792, "c": 6.737, "beta": 124.77}, "sites": [["Ca", "4i", 0.4411, 0, 0.6937], ["Fe", "4i", 0.1868, 0, 0.0703], ["C", "2a", 0, 0, 0], ["P", "4i", 0.1884, 0, 0.7387]], "relaxed_in": "r²SCAN", "starting_structure": "a calculated one from the Alexandria database"}, "ground_state": {"method": "r²SCAN", "program": "dft", "energy_above_hull_meV_per_atom": 83, "band_gap_eV": 0.0, "magnetic_order": "antiferromagnetic"}, "notes_on_the_results": {"notes": ["The bands touch, cross or nearly do, so any gap is under 0.05 eV.", "The band edges aren't followed once the gap has closed, so how far the bands overlap or have crossed is unknown.", "The remaining notes are on the crystal's structure and ground state.", "In its magnetic order, a distortion shifts atoms by up to 0.01 Å, which is averaged out in the structure that is given."]}, "run_times": {"this_property": ["HSE06 single point with band energies (28 atoms, 36 k-points, bands at 12 k-points, spin-polarised): 88 s on 32 vCPUs (AMD EPYC).", "HSE06 single point (28 atoms, 36 k-points, spin-polarised): 57 s on 32 vCPUs (AMD EPYC).", "Together these used 77 vCPU-minutes."]}}